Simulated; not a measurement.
{"formula": "Ba2P2O7", "space_group": "Pnma", "property": "shifts of the vibrations at Γ with pressure", "method": {"name": "harmonic modes at Γ, from force constants by perturbation theory in r²SCAN, in cells with 2% less and more volume, with the shape and atoms relaxed", "program": "The DFT code, with our own scripts for the modes and their slopes", "known_error": "In our tests on 14 insulators without moments, half of 62 measured slopes, all under 10 cm⁻¹ per GPa, were met within 0.4, and nine in ten within 1.1."}, "notes": ["A Grüneisen parameter is −d ln ν/d ln V, and a slope is that times the frequency over the bulk modulus, both at zero pressure and 0 K.", "Under 50 cm⁻¹ neither a Grüneisen parameter nor a slope counts as a value, since a small error in the forces can change them much.", "In our tests, two codes' Grüneisen parameters differed by up to 0.15 for lines above 170 cm⁻¹, and mostly by up to 0.4 for those from 90 to 150, and none under 90 was compared. For a line near 90 cm⁻¹ that pressure softens fast, they were −5.9 and −4.4.", "Polar modes are taken at their transverse frequencies.", "The remaining notes are on the crystal's structure and ground state.", "The gap in r²SCAN is typically 20 to 30% too narrow, by our tests."], "caution": "The crystal's structure or ground state is in some doubt; see the notes after the results.", "values": {"highest_mode_slope_cm-1_per_GPa": 5.5, "highest_mode_gruneisen_parameter": 0.28, "least_gruneisen_parameter_of_modes_from_50_cm-1": -0.3, "modes": [{"frequency_cm-1": 49, "symmetry": "Ag", "allowed_in": "Raman", "gruneisen_parameter": null, "slope_cm-1_per_GPa": null, "kinetic_energy_and_motion": "Ba 75%, O 16%"}, {"frequency_cm-1": 53, "symmetry": "Au", "allowed_in": "neither Raman nor infrared", "gruneisen_parameter": 2.4, "slope_cm-1_per_GPa": 2.2, "kinetic_energy_and_motion": "Ba 58%, O 31%"}, {"frequency_cm-1": 63, "symmetry": "B1g", "allowed_in": "Raman", "gruneisen_parameter": 2.0, "slope_cm-1_per_GPa": 2.1, "kinetic_energy_and_motion": "Ba 71%, O 19%"}, {"frequency_cm-1": 64, "symmetry": "Ag", "allowed_in": "Raman", "gruneisen_parameter": -0.3, "slope_cm-1_per_GPa": -0.4, "kinetic_energy_and_motion": "Ba 72%, O 17%"}, {"frequency_cm-1": 70, "symmetry": "B1u", "allowed_in": "infrared", "gruneisen_parameter": 0.9, "slope_cm-1_per_GPa": 1.1, "kinetic_energy_and_motion": "Ba 59%, O 26%, P 15%"}, {"frequency_cm-1": 71, "symmetry": "B3g", "allowed_in": "Raman", "gruneisen_parameter": 3.0, "slope_cm-1_per_GPa": 3.7, "kinetic_energy_and_motion": "Ba 77%, O 15%"}, {"frequency_cm-1": 77, "symmetry": "B3u", "allowed_in": "infrared", "gruneisen_parameter": 2.8, "slope_cm-1_per_GPa": 3.7, "kinetic_energy_and_motion": "Ba 94%"}, {"frequency_cm-1": 80, "symmetry": "B1g", "allowed_in": "Raman", "gruneisen_parameter": 0.9, "slope_cm-1_per_GPa": 1.3, "kinetic_energy_and_motion": "Ba 66%, O 22%"}, {"frequency_cm-1": 81, "symmetry": "Ag", "allowed_in": "Raman", "gruneisen_parameter": 1.8, "slope_cm-1_per_GPa": 2.5, "kinetic_energy_and_motion": "Ba 80%"}, {"frequency_cm-1": 83, "symmetry": "Au", "allowed_in": "neither Raman nor infrared", "gruneisen_parameter": 3.5, "slope_cm-1_per_GPa": 4.9, "kinetic_energy_and_motion": "Ba 80%, O 18%"}, {"frequency_cm-1": 85, "symmetry": "B2g", "allowed_in": "Raman", "gruneisen_parameter": 2.4, "slope_cm-1_per_GPa": 3.4, "kinetic_energy_and_motion": "Ba 90%"}, {"frequency_cm-1": 85, "symmetry": "B3g", "allowed_in": "Raman", "gruneisen_parameter": 4.0, "slope_cm-1_per_GPa": 5.9, "kinetic_energy_and_motion": "Ba 55%, O 40%"}, {"frequency_cm-1": 89, "symmetry": "B2u", "allowed_in": "infrared", "gruneisen_parameter": 1.1, "slope_cm-1_per_GPa": 1.7, "kinetic_energy_and_motion": "Ba 64%, O 28%"}, {"frequency_cm-1": 92, "symmetry": "B2g", "allowed_in": "Raman", "gruneisen_parameter": 0.8, "slope_cm-1_per_GPa": 1.3, "kinetic_energy_and_motion": "Ba 65%, O 26%"}, {"frequency_cm-1": 97, "symmetry": "B2g", "allowed_in": "Raman", "gruneisen_parameter": 1.4, "slope_cm-1_per_GPa": 2.2, "kinetic_energy_and_motion": "Ba 78%"}, {"frequency_cm-1": 98, "symmetry": "Au", "allowed_in": "neither Raman nor infrared", "gruneisen_parameter": 1.8, "slope_cm-1_per_GPa": 2.9, "kinetic_energy_and_motion": "O 58%, Ba 29%"}, {"frequency_cm-1": 99, "symmetry": "B3u", "allowed_in": "infrared", "gruneisen_parameter": 2.6, "slope_cm-1_per_GPa": 4.3, "kinetic_energy_and_motion": "Ba 83%"}, {"frequency_cm-1": 102, "symmetry": "B3g", "allowed_in": "Raman", "gruneisen_parameter": 1.5, "slope_cm-1_per_GPa": 2.7, "kinetic_energy_and_motion": "O 49%, Ba 37%"}, {"frequency_cm-1": 108, "symmetry": "B2u", "allowed_in": "infrared", "gruneisen_parameter": 3.4, "slope_cm-1_per_GPa": 6.3, "kinetic_energy_and_motion": "O 49%, Ba 44%"}, {"frequency_cm-1": 109, "symmetry": "Ag", "allowed_in": "Raman", "gruneisen_parameter": 1.2, "slope_cm-1_per_GPa": 2.2, "kinetic_energy_and_motion": "Ba 48%, O 34%, P 18%"}, {"frequency_cm-1": 110, "symmetry": "B1u", "allowed_in": "infrared", "gruneisen_parameter": 1.6, "slope_cm-1_per_GPa": 3.1, "kinetic_energy_and_motion": "Ba 94%"}, {"frequency_cm-1": 111, "symmetry": "B1g", "allowed_in": "Raman", "gruneisen_parameter": 3.1, "slope_cm-1_per_GPa": 5.9, "kinetic_energy_and_motion": "O 64%, Ba 21%; turns P₂O₇ groups"}, {"frequency_cm-1": 111, "symmetry": "B3u", "allowed_in": "infrared", "gruneisen_parameter": 1.6, "slope_cm-1_per_GPa": 3.0, "kinetic_energy_and_motion": "Ba 86%"}, {"frequency_cm-1": 114, "symmetry": "B1u", "allowed_in": "infrared", "gruneisen_parameter": 1.7, "slope_cm-1_per_GPa": 3.3, "kinetic_energy_and_motion": "Ba 87%"}, {"frequency_cm-1": 119, "symmetry": "B2g", "allowed_in": "Raman", "gruneisen_parameter": 1.9, "slope_cm-1_per_GPa": 3.8, "kinetic_energy_and_motion": "Ba 78%, O 16%"}, {"frequency_cm-1": 121, "symmetry": "B3g", "allowed_in": "Raman", "gruneisen_parameter": 2.7, "slope_cm-1_per_GPa": 5.5, "kinetic_energy_and_motion": "O 89%"}, {"frequency_cm-1": 130, "symmetry": "Ag", "allowed_in": "Raman", "gruneisen_parameter": 2.2, "slope_cm-1_per_GPa": 4.8, "kinetic_energy_and_motion": "Ba 71%, O 24%"}, {"frequency_cm-1": 131, "symmetry": "B3u", "allowed_in": "infrared", "gruneisen_parameter": 1.1, "slope_cm-1_per_GPa": 2.5, "kinetic_energy_and_motion": "O 50%, Ba 28%, P 21%"}, {"frequency_cm-1": 132, "symmetry": "B2g", "allowed_in": "Raman", "gruneisen_parameter": 1.7, "slope_cm-1_per_GPa": 3.8, "kinetic_energy_and_motion": "O 46%, Ba 32%, P 22%"}, {"frequency_cm-1": 136, "symmetry": "Au", "allowed_in": "neither Raman nor infrared", "gruneisen_parameter": 2.5, "slope_cm-1_per_GPa": 5.8, "kinetic_energy_and_motion": "O 89%; bends P₂O₇ groups"}, {"frequency_cm-1": 141, "symmetry": "B1u", "allowed_in": "infrared", "gruneisen_parameter": 1.9, "slope_cm-1_per_GPa": 4.6, "kinetic_energy_and_motion": "O 45%, Ba 39%, P 16%"}, {"frequency_cm-1": 141, "symmetry": "B1g", "allowed_in": "Raman", "gruneisen_parameter": 2.8, "slope_cm-1_per_GPa": 6.8, "kinetic_energy_and_motion": "O 63%, Ba 23%"}, {"frequency_cm-1": 142, "symmetry": "B2u", "allowed_in": "infrared", "gruneisen_parameter": 2.8, "slope_cm-1_per_GPa": 6.7, "kinetic_energy_and_motion": "O 70%, P 19%; turns P₂O₇ groups"}, {"frequency_cm-1": 145, "symmetry": "Au", "allowed_in": "neither Raman nor infrared", "gruneisen_parameter": 3.2, "slope_cm-1_per_GPa": 8.1, "kinetic_energy_and_motion": "O 71%, Ba 17%"}, {"frequency_cm-1": 150, "symmetry": "B3g", "allowed_in": "Raman", "gruneisen_parameter": 2.2, "slope_cm-1_per_GPa": 5.7, "kinetic_energy_and_motion": "O 70%, Ba 16%"}, {"frequency_cm-1": 153, "symmetry": "B2u", "allowed_in": "infrared", "gruneisen_parameter": 2.0, "slope_cm-1_per_GPa": 5.2, "kinetic_energy_and_motion": "O 91%; bends P₂O₇ groups"}, {"frequency_cm-1": 154, "symmetry": "Au", "allowed_in": "neither Raman nor infrared", "gruneisen_parameter": 1.8, "slope_cm-1_per_GPa": 4.8, "kinetic_energy_and_motion": "O 83%; turns P₂O₇ groups"}, {"frequency_cm-1": 155, "symmetry": "B1g", "allowed_in": "Raman", "gruneisen_parameter": 2.0, "slope_cm-1_per_GPa": 5.2, "kinetic_energy_and_motion": "O 91%; bends P₂O₇ groups"}, {"frequency_cm-1": 155, "symmetry": "Ag", "allowed_in": "Raman", "gruneisen_parameter": 2.1, "slope_cm-1_per_GPa": 5.5, "kinetic_energy_and_motion": "O 48%, Ba 28%, P 23%; shifts P₂O₇ groups"}, {"frequency_cm-1": 156, "symmetry": "B3g", "allowed_in": "Raman", "gruneisen_parameter": 2.2, "slope_cm-1_per_GPa": 5.9, "kinetic_energy_and_motion": "O 82%"}, {"frequency_cm-1": 161, "symmetry": "B1u", "allowed_in": "infrared", "gruneisen_parameter": 1.8, "slope_cm-1_per_GPa": 4.9, "kinetic_energy_and_motion": "Ba 48%, O 36%, P 16%"}, {"frequency_cm-1": 161, "symmetry": "B1g", "allowed_in": "Raman", "gruneisen_parameter": 1.9, "slope_cm-1_per_GPa": 5.2, "kinetic_energy_and_motion": "O 88%"}, {"frequency_cm-1": 164, "symmetry": "B3u", "allowed_in": "infrared", "gruneisen_parameter": 1.7, "slope_cm-1_per_GPa": 4.8, "kinetic_energy_and_motion": "O 52%, P 28%, Ba 20%; shifts P₂O₇ groups"}, {"frequency_cm-1": 165, "symmetry": "B2g", "allowed_in": "Raman", "gruneisen_parameter": 1.9, "slope_cm-1_per_GPa": 5.5, "kinetic_energy_and_motion": "O 51%, P 30%, Ba 19%; shifts P₂O₇ groups"}, {"frequency_cm-1": 169, "symmetry": "B2u", "allowed_in": "infrared", "gruneisen_parameter": 1.9, "slope_cm-1_per_GPa": 5.5, "kinetic_energy_and_motion": "O 85%"}, {"frequency_cm-1": 178, "symmetry": "Ag", "allowed_in": "Raman", "gruneisen_parameter": 2.65, "slope_cm-1_per_GPa": 8.1, "kinetic_energy_and_motion": "O 58%, Ba 22%, P 20%"}, {"frequency_cm-1": 179, "symmetry": "B1u", "allowed_in": "infrared", "gruneisen_parameter": 2.29, "slope_cm-1_per_GPa": 7.0, "kinetic_energy_and_motion": "O 76%, P 18%"}, {"frequency_cm-1": 180, "symmetry": "Au", "allowed_in": "neither Raman nor infrared", "gruneisen_parameter": 1.8, "slope_cm-1_per_GPa": 5.5, "kinetic_energy_and_motion": "O 93%; bends P₂O₇ groups"}, {"frequency_cm-1": 182, "symmetry": "B2u", "allowed_in": "infrared", "gruneisen_parameter": 1.99, "slope_cm-1_per_GPa": 6.2, "kinetic_energy_and_motion": "O 97%; bends P₂O₇ groups"}, {"frequency_cm-1": 183, "symmetry": "B3u", "allowed_in": "infrared", "gruneisen_parameter": 2.27, "slope_cm-1_per_GPa": 7.1, "kinetic_energy_and_motion": "O 65%, P 23%; turns P₂O₇ groups"}, {"frequency_cm-1": 186, "symmetry": "B1g", "allowed_in": "Raman", "gruneisen_parameter": 1.89, "slope_cm-1_per_GPa": 6.0, "kinetic_energy_and_motion": "O 96%; turns P₂O₇ groups"}, {"frequency_cm-1": 192, "symmetry": "B3g", "allowed_in": "Raman", "gruneisen_parameter": 1.76, "slope_cm-1_per_GPa": 5.8, "kinetic_energy_and_motion": "O 98%; bends P₂O₇ groups"}, {"frequency_cm-1": 193, "symmetry": "B2g", "allowed_in": "Raman", "gruneisen_parameter": 1.8, "slope_cm-1_per_GPa": 5.9, "kinetic_energy_and_motion": "O 53%, Ba 34%"}, {"frequency_cm-1": 204, "symmetry": "B1u", "allowed_in": "infrared", "gruneisen_parameter": 1.59, "slope_cm-1_per_GPa": 5.5, "kinetic_energy_and_motion": "O 84%; bends P₂O₇ groups"}, {"frequency_cm-1": 208, "symmetry": "Ag", "allowed_in": "Raman", "gruneisen_parameter": 1.73, "slope_cm-1_per_GPa": 6.1, "kinetic_energy_and_motion": "O 88%; bends P₂O₇ groups"}, {"frequency_cm-1": 219, "symmetry": "B2g", "allowed_in": "Raman", "gruneisen_parameter": 1.45, "slope_cm-1_per_GPa": 5.4, "kinetic_energy_and_motion": "O 84%; bends P₂O₇ groups"}, {"frequency_cm-1": 223, "symmetry": "B3u", "allowed_in": "infrared", "gruneisen_parameter": 1.76, "slope_cm-1_per_GPa": 6.7, "kinetic_energy_and_motion": "O 78%; bends P₂O₇ groups"}, {"frequency_cm-1": 312, "symmetry": "B2u", "allowed_in": "infrared", "gruneisen_parameter": 0.22, "slope_cm-1_per_GPa": 1.2, "kinetic_energy_and_motion": "O 93%; bends P₂O₇ groups"}, {"frequency_cm-1": 312, "symmetry": "B3u", "allowed_in": "infrared", "gruneisen_parameter": 0.16, "slope_cm-1_per_GPa": 0.8, "kinetic_energy_and_motion": "O 90%; bends P₂O₇ groups"}, {"frequency_cm-1": 312, "symmetry": "Ag", "allowed_in": "Raman", "gruneisen_parameter": 0.07, "slope_cm-1_per_GPa": 0.4, "kinetic_energy_and_motion": "O 90%; bends P₂O₇ groups"}, {"frequency_cm-1": 313, "symmetry": "Au", "allowed_in": "neither Raman nor infrared", "gruneisen_parameter": 0.25, "slope_cm-1_per_GPa": 1.3, "kinetic_energy_and_motion": "O 93%; bends P₂O₇ groups"}, {"frequency_cm-1": 315, "symmetry": "B3g", "allowed_in": "Raman", "gruneisen_parameter": 0.21, "slope_cm-1_per_GPa": 1.1, "kinetic_energy_and_motion": "O 93%; bends P₂O₇ groups"}, {"frequency_cm-1": 317, "symmetry": "B1g", "allowed_in": "Raman", "gruneisen_parameter": 0.21, "slope_cm-1_per_GPa": 1.2, "kinetic_energy_and_motion": "O 93%; bends P₂O₇ groups"}, {"frequency_cm-1": 319, "symmetry": "B2g", "allowed_in": "Raman", "gruneisen_parameter": 0.13, "slope_cm-1_per_GPa": 0.7, "kinetic_energy_and_motion": "O 87%; bends P₂O₇ groups"}, {"frequency_cm-1": 321, "symmetry": "B3u", "allowed_in": "infrared", "gruneisen_parameter": 0.25, "slope_cm-1_per_GPa": 1.4, "kinetic_energy_and_motion": "O 85%; bends P₂O₇ groups"}, {"frequency_cm-1": 327, "symmetry": "Ag", "allowed_in": "Raman", "gruneisen_parameter": 0.35, "slope_cm-1_per_GPa": 2.0, "kinetic_energy_and_motion": "O 86%; bends P₂O₇ groups"}, {"frequency_cm-1": 327, "symmetry": "B1u", "allowed_in": "infrared", "gruneisen_parameter": 0.28, "slope_cm-1_per_GPa": 1.6, "kinetic_energy_and_motion": "O 83%, P 17%; bends P₂O₇ groups"}, {"frequency_cm-1": 336, "symmetry": "B1u", "allowed_in": "infrared", "gruneisen_parameter": 0.3, "slope_cm-1_per_GPa": 1.7, "kinetic_energy_and_motion": "O 84%, P 16%; bends P₂O₇ groups"}, {"frequency_cm-1": 339, "symmetry": "B2g", "allowed_in": "Raman", "gruneisen_parameter": 0.4, "slope_cm-1_per_GPa": 2.3, "kinetic_energy_and_motion": "O 80%, P 19%; bends P₂O₇ groups"}, {"frequency_cm-1": 424, "symmetry": "B2u", "allowed_in": "infrared", "gruneisen_parameter": 0.33, "slope_cm-1_per_GPa": 2.4, "kinetic_energy_and_motion": "O 99%; bends P₂O₇ groups"}, {"frequency_cm-1": 425, "symmetry": "Au", "allowed_in": "neither Raman nor infrared", "gruneisen_parameter": 0.3, "slope_cm-1_per_GPa": 2.2, "kinetic_energy_and_motion": "O 99%; bends P₂O₇ groups"}, {"frequency_cm-1": 428, "symmetry": "B1g", "allowed_in": "Raman", "gruneisen_parameter": 0.33, "slope_cm-1_per_GPa": 2.4, "kinetic_energy_and_motion": "O 100%; bends P₂O₇ groups"}, {"frequency_cm-1": 429, "symmetry": "B3g", "allowed_in": "Raman", "gruneisen_parameter": 0.3, "slope_cm-1_per_GPa": 2.2, "kinetic_energy_and_motion": "O 100%; bends P₂O₇ groups"}, {"frequency_cm-1": 466, "symmetry": "B1u", "allowed_in": "infrared", "gruneisen_parameter": 0.47, "slope_cm-1_per_GPa": 3.8, "kinetic_energy_and_motion": "O 95%; bends P₂O₇ groups"}, {"frequency_cm-1": 470, "symmetry": "Ag", "allowed_in": "Raman", "gruneisen_parameter": 0.49, "slope_cm-1_per_GPa": 3.9, "kinetic_energy_and_motion": "O 95%; bends P₂O₇ groups"}, {"frequency_cm-1": 471, "symmetry": "B2g", "allowed_in": "Raman", "gruneisen_parameter": 0.51, "slope_cm-1_per_GPa": 4.1, "kinetic_energy_and_motion": "O 96%; bends P₂O₇ groups"}, {"frequency_cm-1": 481, "symmetry": "B3u", "allowed_in": "infrared", "gruneisen_parameter": 0.49, "slope_cm-1_per_GPa": 4.0, "kinetic_energy_and_motion": "O 94%; bends P₂O₇ groups"}, {"frequency_cm-1": 518, "symmetry": "B2g", "allowed_in": "Raman", "gruneisen_parameter": 0.21, "slope_cm-1_per_GPa": 1.8, "kinetic_energy_and_motion": "O 77%, P 22%; bends P₂O₇ groups"}, {"frequency_cm-1": 519, "symmetry": "B1g", "allowed_in": "Raman", "gruneisen_parameter": 0.16, "slope_cm-1_per_GPa": 1.4, "kinetic_energy_and_motion": "O 75%, P 25%; bends P₂O₇ groups"}, {"frequency_cm-1": 519, "symmetry": "B3g", "allowed_in": "Raman", "gruneisen_parameter": 0.16, "slope_cm-1_per_GPa": 1.4, "kinetic_energy_and_motion": "O 75%, P 25%; bends P₂O₇ groups"}, {"frequency_cm-1": 521, "symmetry": "Au", "allowed_in": "neither Raman nor infrared", "gruneisen_parameter": 0.18, "slope_cm-1_per_GPa": 1.6, "kinetic_energy_and_motion": "O 76%, P 24%; bends P₂O₇ groups"}, {"frequency_cm-1": 522, "symmetry": "B2u", "allowed_in": "infrared", "gruneisen_parameter": 0.18, "slope_cm-1_per_GPa": 1.6, "kinetic_energy_and_motion": "O 76%, P 24%; bends P₂O₇ groups"}, {"frequency_cm-1": 524, "symmetry": "B3u", "allowed_in": "infrared", "gruneisen_parameter": 0.21, "slope_cm-1_per_GPa": 1.9, "kinetic_energy_and_motion": "O 72%, P 27%; bends P₂O₇ groups"}, {"frequency_cm-1": 525, "symmetry": "B1u", "allowed_in": "infrared", "gruneisen_parameter": 0.21, "slope_cm-1_per_GPa": 1.9, "kinetic_energy_and_motion": "O 76%, P 24%; bends P₂O₇ groups"}, {"frequency_cm-1": 525, "symmetry": "Ag", "allowed_in": "Raman", "gruneisen_parameter": 0.2, "slope_cm-1_per_GPa": 1.8, "kinetic_energy_and_motion": "O 74%, P 26%; bends P₂O₇ groups"}, {"frequency_cm-1": 538, "symmetry": "Ag", "allowed_in": "Raman", "gruneisen_parameter": 0.15, "slope_cm-1_per_GPa": 1.3, "kinetic_energy_and_motion": "O 60%, P 39%; bends P₂O₇ groups"}, {"frequency_cm-1": 540, "symmetry": "B3u", "allowed_in": "infrared", "gruneisen_parameter": 0.16, "slope_cm-1_per_GPa": 1.5, "kinetic_energy_and_motion": "O 65%, P 34%; bends P₂O₇ groups"}, {"frequency_cm-1": 541, "symmetry": "B1u", "allowed_in": "infrared", "gruneisen_parameter": 0.18, "slope_cm-1_per_GPa": 1.6, "kinetic_energy_and_motion": "O 63%, P 36%; bends P₂O₇ groups"}, {"frequency_cm-1": 551, "symmetry": "Au", "allowed_in": "neither Raman nor infrared", "gruneisen_parameter": 0.17, "slope_cm-1_per_GPa": 1.6, "kinetic_energy_and_motion": "O 78%, P 22%; bends P₂O₇ groups"}, {"frequency_cm-1": 552, "symmetry": "B2u", "allowed_in": "infrared", "gruneisen_parameter": 0.18, "slope_cm-1_per_GPa": 1.7, "kinetic_energy_and_motion": "O 78%, P 22%; bends P₂O₇ groups"}, {"frequency_cm-1": 554, "symmetry": "B3g", "allowed_in": "Raman", "gruneisen_parameter": 0.19, "slope_cm-1_per_GPa": 1.8, "kinetic_energy_and_motion": "O 78%, P 22%; bends P₂O₇ groups"}, {"frequency_cm-1": 556, "symmetry": "B1g", "allowed_in": "Raman", "gruneisen_parameter": 0.2, "slope_cm-1_per_GPa": 1.9, "kinetic_energy_and_motion": "O 78%, P 21%; bends P₂O₇ groups"}, {"frequency_cm-1": 570, "symmetry": "B2g", "allowed_in": "Raman", "gruneisen_parameter": 0.17, "slope_cm-1_per_GPa": 1.6, "kinetic_energy_and_motion": "O 65%, P 34%; bends P₂O₇ groups"}, {"frequency_cm-1": 591, "symmetry": "Ag", "allowed_in": "Raman", "gruneisen_parameter": 0.33, "slope_cm-1_per_GPa": 3.4, "kinetic_energy_and_motion": "O 79%, P 21%; bends P₂O₇ groups"}, {"frequency_cm-1": 594, "symmetry": "B3u", "allowed_in": "infrared", "gruneisen_parameter": 0.32, "slope_cm-1_per_GPa": 3.2, "kinetic_energy_and_motion": "O 79%, P 21%; bends P₂O₇ groups"}, {"frequency_cm-1": 602, "symmetry": "B2g", "allowed_in": "Raman", "gruneisen_parameter": 0.35, "slope_cm-1_per_GPa": 3.6, "kinetic_energy_and_motion": "O 82%, P 18%; bends P₂O₇ groups"}, {"frequency_cm-1": 602, "symmetry": "B1u", "allowed_in": "infrared", "gruneisen_parameter": 0.37, "slope_cm-1_per_GPa": 3.8, "kinetic_energy_and_motion": "O 82%, P 17%; bends P₂O₇ groups"}, {"frequency_cm-1": 727, "symmetry": "B1u", "allowed_in": "infrared", "gruneisen_parameter": 0.43, "slope_cm-1_per_GPa": 5.4, "kinetic_energy_and_motion": "P 52%, O 48%; stretches P–O symmetrically"}, {"frequency_cm-1": 729, "symmetry": "B3u", "allowed_in": "infrared", "gruneisen_parameter": 0.45, "slope_cm-1_per_GPa": 5.6, "kinetic_energy_and_motion": "P 50%, O 50%; stretches P–O symmetrically"}, {"frequency_cm-1": 739, "symmetry": "B2g", "allowed_in": "Raman", "gruneisen_parameter": 0.47, "slope_cm-1_per_GPa": 6.0, "kinetic_energy_and_motion": "O 53%, P 47%; stretches P–O symmetrically"}, {"frequency_cm-1": 740, "symmetry": "Ag", "allowed_in": "Raman", "gruneisen_parameter": 0.48, "slope_cm-1_per_GPa": 6.0, "kinetic_energy_and_motion": "O 53%, P 46%; stretches P–O symmetrically"}, {"frequency_cm-1": 935, "symmetry": "Ag", "allowed_in": "Raman", "gruneisen_parameter": 0.32, "slope_cm-1_per_GPa": 5.1, "kinetic_energy_and_motion": "O 77%, P 23%; stretches P–O"}, {"frequency_cm-1": 939, "symmetry": "B1u", "allowed_in": "infrared", "gruneisen_parameter": 0.33, "slope_cm-1_per_GPa": 5.2, "kinetic_energy_and_motion": "O 77%, P 23%; stretches P–O"}, {"frequency_cm-1": 953, "symmetry": "B2g", "allowed_in": "Raman", "gruneisen_parameter": 0.31, "slope_cm-1_per_GPa": 5.0, "kinetic_energy_and_motion": "O 75%, P 24%; stretches P–O"}, {"frequency_cm-1": 953, "symmetry": "B3u", "allowed_in": "infrared", "gruneisen_parameter": 0.34, "slope_cm-1_per_GPa": 5.5, "kinetic_energy_and_motion": "O 77%, P 23%; stretches P–O"}, {"frequency_cm-1": 986, "symmetry": "Ag", "allowed_in": "Raman", "gruneisen_parameter": 0.18, "slope_cm-1_per_GPa": 3.0, "kinetic_energy_and_motion": "O 99%; stretches P–O"}, {"frequency_cm-1": 988, "symmetry": "B1u", "allowed_in": "infrared", "gruneisen_parameter": 0.17, "slope_cm-1_per_GPa": 2.8, "kinetic_energy_and_motion": "O 98%; stretches P–O"}, {"frequency_cm-1": 988, "symmetry": "B2g", "allowed_in": "Raman", "gruneisen_parameter": 0.15, "slope_cm-1_per_GPa": 2.5, "kinetic_energy_and_motion": "O 97%; stretches P–O"}, {"frequency_cm-1": 989, "symmetry": "B3u", "allowed_in": "infrared", "gruneisen_parameter": 0.16, "slope_cm-1_per_GPa": 2.7, "kinetic_energy_and_motion": "O 98%; stretches P–O"}, {"frequency_cm-1": 1031, "symmetry": "B3u", "allowed_in": "infrared", "gruneisen_parameter": 0.31, "slope_cm-1_per_GPa": 5.5, "kinetic_energy_and_motion": "O 77%, P 23%; stretches P–O symmetrically"}, {"frequency_cm-1": 1032, "symmetry": "B1u", "allowed_in": "infrared", "gruneisen_parameter": 0.32, "slope_cm-1_per_GPa": 5.6, "kinetic_energy_and_motion": "O 78%, P 22%; stretches P–O symmetrically"}, {"frequency_cm-1": 1042, "symmetry": "B2g", "allowed_in": "Raman", "gruneisen_parameter": 0.34, "slope_cm-1_per_GPa": 6.1, "kinetic_energy_and_motion": "O 75%, P 25%; stretches P–O symmetrically"}, {"frequency_cm-1": 1043, "symmetry": "Ag", "allowed_in": "Raman", "gruneisen_parameter": 0.35, "slope_cm-1_per_GPa": 6.2, "kinetic_energy_and_motion": "O 75%, P 25%; stretches P–O symmetrically"}, {"frequency_cm-1": 1066, "symmetry": "B2u", "allowed_in": "infrared", "gruneisen_parameter": 0.29, "slope_cm-1_per_GPa": 5.2, "kinetic_energy_and_motion": "O 56%, P 44%; stretches P–O antisymmetrically"}, {"frequency_cm-1": 1070, "symmetry": "Au", "allowed_in": "neither Raman nor infrared", "gruneisen_parameter": 0.27, "slope_cm-1_per_GPa": 4.9, "kinetic_energy_and_motion": "O 55%, P 45%; stretches P–O antisymmetrically"}, {"frequency_cm-1": 1071, "symmetry": "B1g", "allowed_in": "Raman", "gruneisen_parameter": 0.29, "slope_cm-1_per_GPa": 5.3, "kinetic_energy_and_motion": "O 56%, P 44%; stretches P–O antisymmetrically"}, {"frequency_cm-1": 1076, "symmetry": "B3g", "allowed_in": "Raman", "gruneisen_parameter": 0.25, "slope_cm-1_per_GPa": 4.6, "kinetic_energy_and_motion": "O 55%, P 45%; stretches P–O antisymmetrically"}, {"frequency_cm-1": 1083, "symmetry": "B3g", "allowed_in": "Raman", "gruneisen_parameter": 0.35, "slope_cm-1_per_GPa": 6.5, "kinetic_energy_and_motion": "O 56%, P 44%; stretches P–O antisymmetrically"}, {"frequency_cm-1": 1084, "symmetry": "Au", "allowed_in": "neither Raman nor infrared", "gruneisen_parameter": 0.35, "slope_cm-1_per_GPa": 6.4, "kinetic_energy_and_motion": "O 56%, P 44%; stretches P–O antisymmetrically"}, {"frequency_cm-1": 1084, "symmetry": "B2u", "allowed_in": "infrared", "gruneisen_parameter": 0.32, "slope_cm-1_per_GPa": 6.0, "kinetic_energy_and_motion": "O 55%, P 45%; stretches P–O antisymmetrically"}, {"frequency_cm-1": 1085, "symmetry": "B1g", "allowed_in": "Raman", "gruneisen_parameter": 0.31, "slope_cm-1_per_GPa": 5.7, "kinetic_energy_and_motion": "O 55%, P 45%; stretches P–O antisymmetrically"}, {"frequency_cm-1": 1093, "symmetry": "Ag", "allowed_in": "Raman", "gruneisen_parameter": 0.25, "slope_cm-1_per_GPa": 4.6, "kinetic_energy_and_motion": "O 56%, P 44%; stretches P–O antisymmetrically"}, {"frequency_cm-1": 1101, "symmetry": "B2g", "allowed_in": "Raman", "gruneisen_parameter": 0.26, "slope_cm-1_per_GPa": 4.9, "kinetic_energy_and_motion": "O 58%, P 42%; stretches P–O antisymmetrically"}, {"frequency_cm-1": 1101, "symmetry": "B1u", "allowed_in": "infrared", "gruneisen_parameter": 0.25, "slope_cm-1_per_GPa": 4.8, "kinetic_energy_and_motion": "O 55%, P 45%; stretches P–O antisymmetrically"}, {"frequency_cm-1": 1116, "symmetry": "B3u", "allowed_in": "infrared", "gruneisen_parameter": 0.3, "slope_cm-1_per_GPa": 5.8, "kinetic_energy_and_motion": "O 58%, P 42%; stretches P–O antisymmetrically"}, {"frequency_cm-1": 1118, "symmetry": "Ag", "allowed_in": "Raman", "gruneisen_parameter": 0.3, "slope_cm-1_per_GPa": 5.7, "kinetic_energy_and_motion": "O 57%, P 43%; stretches P–O antisymmetrically"}, {"frequency_cm-1": 1148, "symmetry": "B3u", "allowed_in": "infrared", "gruneisen_parameter": 0.27, "slope_cm-1_per_GPa": 5.4, "kinetic_energy_and_motion": "O 56%, P 44%; stretches P–O antisymmetrically"}, {"frequency_cm-1": 1153, "symmetry": "B1u", "allowed_in": "infrared", "gruneisen_parameter": 0.28, "slope_cm-1_per_GPa": 5.5, "kinetic_energy_and_motion": "O 57%, P 43%; stretches P–O antisymmetrically"}, {"frequency_cm-1": 1159, "symmetry": "B2g", "allowed_in": "Raman", "gruneisen_parameter": 0.28, "slope_cm-1_per_GPa": 5.5, "kinetic_energy_and_motion": "O 56%, P 44%; stretches P–O antisymmetrically"}], "bulk_modulus_GPa": 59, "percent_change_of_axes_for_1_percent_of_volume": {"a": 0.27, "b": 0.33, "c": 0.4}}, "structure": {"cell": {"a": 9.314, "b": 5.622, "c": 13.87}, "sites": [["Ba", "4c", 0.1389, 0.25, 0.0826], ["Ba", "4c", 0.1582, 0.25, 0.7545], ["P", "4c", 0.0472, 0.25, 0.3147], ["P", "4c", 0.2814, 0.25, 0.4569], ["O", "4c", 0.1173, 0.25, 0.4213], ["O", "4c", 0.2736, 0.25, 0.5666], ["O", "4c", 0.3865, 0.25, 0.1687], ["O", "8d", 0.0963, 0.0258, 0.2623], ["O", "8d", 0.1443, 0.5266, 0.919]], "relaxed_in": "r²SCAN", "starting_structure": "a measured one from the Crystallography Open Database"}, "ground_state": {"method": "r²SCAN", "program": "dft", "energy_above_hull_meV_per_atom": 0, "magnetic_order": "none"}, "notes_on_the_results": {"notes": ["A separate calculation of its harmonic spectrum, by frozen waves, found no imaginary mode at its own wavevectors.", "The remaining notes are on the crystal's structure and ground state.", "Learned potentials relaxed some other structures of this formula and put them higher, and DFT didn't calculate them, so one may still be lower."]}, "run_times": {"this_property": ["r²SCAN relaxation in a fixed cell, 6 runs (44 atoms, 60 k-points): from 28 s (2 steps) to 69 s (6 steps) on 16 vCPUs (AMD EPYC), summing to 5.2 min.", "r²SCAN DFPT Γ-point phonons with their ground state, 3 runs (44 atoms, 16 k-points): 2.1 to 2.4 min each on 16 vCPUs (AMD EPYC), summing to 6.6 min.", "Together these used 3.1 vCPU-hours."]}}